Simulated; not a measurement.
{"formula": "Pt2Si", "space_group": "I4/mmm", "property": "phonon-limited electrical resistivity", "method": {"name": "Harmonic phonons and their coupling to the electrons by linear response in PBEsol, with spin–orbit coupling, and then the Boltzmann equation, whose result our own script scales to the converged plasma energy", "program": "dft", "known_error": "In our tests on 16 heavy metals it gave 0.6 to 1.3 times the measured resistivities, and typically 0.85 times."}, "notes": ["The mesh of phonons stands for a supercell 12 Å wide. The electrons' smearing of 0.4 eV, with which the phonons were calculated, can hide a weak charge-density wave.", "The resistivity that is given without an axis is the inverse of the conductivity's mean over directions, the mean free path is a mean too, and the plasma energy a root mean square.", "In our tests on 19 superconductors, which were without spin–orbit coupling, λ in PBEsol missed the value inferred from experiment by a factor of 1.4 on average.", "It's in PBEsol since the DFT code's linear response in r²SCAN doesn't take spin–orbit coupling."], "caution": "Some of these results are doubtful; see the notes after them.", "values": {"resistivity_300K_microohm_cm": 5.3, "resistivity_by_axis_300K_microohm_cm": {"a": 5.7, "c": 4.7}, "resistivity_rise_300K_percent_per_K": 0.36, "resistivity_77K_microohm_cm": 1.0, "resistivity_of_8nm_wire_along_best_of_three_axes_300K_microohm_cm": 13, "current_weighted_mean_free_path_300K_nm": 31, "drude_lifetime_300K_fs": 21, "electronic_thermal_conductivity_by_wiedemann_franz_300K_W_per_m_K": 140, "plasma_energy_eV": 6.7, "plasma_energy_by_axis_eV": {"a": 5.7, "c": 8.2}, "root_mean_square_fermi_speed_1e6_m_per_s": 0.99, "states_of_both_spins_at_fermi_level_per_eV_per_atom": 0.26, "electron_phonon_coupling_lambda": 0.27, "transport_electron_phonon_coupling": 0.24, "phonon_energy_below_which_half_of_the_transport_coupling_lies_meV": 10, "phonon_energy_below_which_half_of_the_resistivity_at_77K_lies_meV": 9.3}, "measured": ["Measured on Pt2Si (I4/mmm): resistivity 35.2 μΩ cm (film, 295 K, four-point probe)."], "structure": {"cell": {"a": 3.945, "c": 5.952}, "sites": [["Pt", "4d", 0, 0.5, 0.25], ["Si", "2a", 0, 0, 0]], "relaxed_in": "r²SCAN", "starting_structure": "a measured one from the Crystallography Open Database"}, "ground_state": {"method": "r²SCAN", "program": "dft", "energy_above_hull_meV_per_atom": 0, "magnetic_order": "none"}, "notes_on_the_results": {"notes": ["The values aren't for the structure given, but for the one to which it relaxes again in PBEsol without spin–orbit coupling, where its volume is 1.0% smaller.", "In μΩ cm, the resistivity is 1207 times the transport coupling, λ_tr, over the square of the plasma energy in eV, times 0.96 for how fully 300 K excites the phonons, and times 0.87 for the rest: the current favours the states that scatter least, and the bands change within kT of the Fermi level. The rise with temperature and the value at 77 K are by Ziman's formula, which at 77 K lay 10 to 80% above the full Boltzmann equation in our tests.", "The wire is a square one along c, the best of three directions at right angles, whose walls scatter every electron diffusely. Wires in other directions may differ: in our two tests on cubic metals, they gave up to 7% more in NiAl, and about twice as much in ReO₃.", "The mean free path isn't scaled to the converged plasma energy, and its convergence with the mesh for the Fermi surface wasn't checked. With an eighth of the points on the mesh for the Fermi surface, the resistivity comes out within 1%, and the wire's differs by 8%. The full mesh's density of states is within 3% of the converged one. The phonons' own mesh wasn't refined. The phonons were calculated directly at none of the wavevectors that would double the primitive cell, so an instability there could be missed."]}, "run_times": {"this_property": ["PBEsol single point (3 atoms, 200 k-points): 3 s on 4 vCPUs (AMD EPYC).", "PBEsol relaxation, 2 runs (3 atoms, 7 steps): 6 s (800 k-points) and 11 s (17×17×17 k-mesh) on 4 vCPUs (AMD EPYC).", "PBEsol+SOC DFPT electron–phonon coupling with its ground state, Boltzmann resistivity and Eliashberg equations (3 atoms, 9×9×9 k-mesh, 3×3×3 q-mesh, 26×26×26 fine k- and q-mesh): 21 min on 60 vCPUs (Intel Xeon).", "Together these used 21 vCPU-hours."]}}